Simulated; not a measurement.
{"material": "BaTiO₃/La₀.₅Y₀.₅Al₀.₂₅In₀.₇₅O₃ on La₀.₅Y₀.₅Al₀.₂₅In₀.₇₅O₃(001)", "family": "junctions of perovskite oxides", "design": {"substrate": "La0.5Y0.5Al0.25In0.75O3", "face": "001", "first": "BaTiO3", "second": "La0.5Y0.5Al0.25In0.75O3"}, "junction": "BaTiO₃/La₀.₅Y₀.₅Al₀.₂₅In₀.₇₅O₃ on La₀.₅Y₀.₅Al₀.₂₅In₀.₇₅O₃(001)", "structure": "perovskite", "substrate": "La₀.₅Y₀.₅Al₀.₂₅In₀.₇₅O₃", "face": "(001)", "method": {"program": "dft", "version": "0.2.0 for most permittivities and relaxations of superlattices", "settings": "PAW at 520 eV. Each layer is relaxed in r²SCAN as a strained bulk crystal. Its band edges are those of a dielectric-dependent hybrid, which is PBE0 with its share of exact exchange set once to the inverse of the layer's electronic permittivity in r²SCAN. r²SCAN adds the shifts from a finer k-mesh and from spin–orbit coupling. The potentials at the atoms of an r²SCAN superlattice line up the two layers, whose middles are held while the interfaces relax, and the barriers are the mean of its two interfaces'."}, "check_against_measurements": {"summary": "The barrier for holes was compared with five measured junctions (Schafranek et al., 2011; Treske et al., 2015; Baniecki et al., 2017; Kim et al., 2019; Hoffmann et al., 2026), which are too few for a verdict. Two of the five are photoemission values that their authors think 0.3 and 0.4 eV too small, and two more junctions were left out since laboratories disagree. Its mean error was 0.58 eV in a value, more than the measured values' mean size of 0.34 eV, and 0.43 eV in a change between two junctions, which beats predicting no change (0.73 eV) only through one of the five. Two barriers calculated as 1.1 eV were measured as 0.16 and 0.30 eV, and one calculated as −0.54 eV as 0.15 eV. HSE06, which hadn't been chosen beforehand, did better on the same five, with 0.37 eV in a value and 0.16 eV in a change. The barrier for electrons did worse than predicting no change, with a mean error of 1.2 eV on six junctions, whose values were derived from valence offsets and gaps, or from tunnelling fits that their authors call underestimates (Kim et al., 2017 and 2019; Cho et al., 2021). Alloys and the gaps are unchecked.", "properties": {"barrier for holes": {"bar": "missed, with too few cases, an error in a change of 0.43 eV, against a bar of 0.35 and 0.73 for predicting no change, and an error in a value of 0.58 eV, against a bar of 0.17", "least_change_taken_as_resolved": "0.75 eV"}}, "failed": {"barrier for electrons": "an error in a change of 0.83 eV, against a bar of 0.13 and 0.27 for predicting no change"}}, "warnings": "An alloy is one small ordered cell, the interfaces are undoped, and the atoms don't vibrate. Whether a layer could be grown, or would relax its strain, separate or take another structure, is untested. Each bulk layer keeps a centre of inversion, so a ferroelectric is calculated unpolarised. The superlattice's free planes can polarise. In five junctions with a titanate, barring their moves in the plane changed the r²SCAN line-up by up to 0.05 eV. Relaxed in the DFT code's r²SCAN, eleven alloys' lattice constants lay from 0.1% below to 0.8% above the interpolated ones, so an alloy's strains can be out by that much. Two B cations in equal amounts are in rock-salt order, whose gap may be far from a random alloy's. The layers share an AO plane at one interface and a BO₂ plane at the other, and the barriers are the mean of the two. Those planes leave no charge even where the cations' valences differ, so any electron gas is left out.", "definitions": "The barrier for electrons is the second layer's conduction edge less the first's, and that for holes is the first's valence edge less the second's. Of the four methods, the last is the result, and the only one that the check against measurements speaks of. The substrate only sets the lattice in the plane. Strain is positive under tension, against a lattice that in an alloy is interpolated linearly between calculated ones.", "barriers_from_the_first_layer_into_the_second_eV": {"r²SCAN": {"electrons": 1.886, "holes": -0.208}, "HSE06": {"electrons": 1.718, "holes": -0.238}, "dielectric-dependent hybrid": {"electrons": 1.918, "holes": 0.155}, "that hybrid with spin–orbit coupling": {"electrons": 1.93, "holes": 0.157}}, "calculated_alignment": "straddling (type I)", "layers": [{"material": "BaTiO₃", "is_an_ordered_model_of_an_alloy": false, "strains_along_the_cell_vectors_in_the_plane_percent": [-0.11, -0.11], "principal_strains_in_the_plane_percent": [-0.11, -0.11], "strain_along_the_growth_percent": 0.07, "mean_bonds_A": {"Ti–O": 1.996}, "mean_B_O_B_angles_degrees": {"in the plane": 180.0, "across the plane": 180.0}, "electronic_permittivity_r2scan": 6.04, "share_of_exact_exchange": 0.166, "orbitals_of_the_edges_r2scan": {"valence": {"O 2p": 1.0}, "conduction": {"Ti 3d": 1.0}}, "gap_eV": {"r²SCAN": 2.173, "HSE06": 3.223, "dielectric-dependent hybrid": 3.212, "that hybrid with spin–orbit coupling": 3.197}, "structure_before_relaxing_A": {"symbols": ["O", "O", "O", "O", "O", "O", "O", "O", "O", "O", "O", "O", "Ti", "Ti", "Ti", "Ti", "Ba", "Ba", "Ba", "Ba"], "cell": [[5.643, 0.0, 0.0], [0.0, 5.643, 0.0], [0.0, 0.0, 7.993095]], "positions": [[1.269675, 1.551825, -0.19985], [4.091175, 1.269675, 0.19985], [1.551825, 4.373325, -0.19985], [4.373325, 4.091175, 0.19985], [0.282118, 0.0, 1.998274], [2.539382, 2.8215, 1.998274], [1.269675, 1.551825, 4.196397], [4.091175, 1.269675, 3.796698], [1.551825, 4.373325, 4.196397], [4.373325, 4.091175, 3.796698], [-0.282118, 0.0, 5.994821], [3.103618, 2.8215, 5.994821], [0.0, 0.0, 0.0], [2.8215, 2.8215, 0.0], [0.0, 0.0, 3.996547], [2.8215, 2.8215, 3.996547], [2.8215, 0.0, 1.998274], [0.0, 2.8215, 1.998274], [2.8215, 0.0, 5.994821], [0.0, 2.8215, 5.994821]]}, "structure_after_relaxing_A": {"symbols": ["O", "O", "O", "O", "O", "O", "O", "O", "O", "O", "O", "O", "Ti", "Ti", "Ti", "Ti", "Ba", "Ba", "Ba", "Ba"], "cell": [[5.643, 0.0, 0.0], [0.0, 5.643, 0.0], [0.0, 0.0, 7.993716]], "positions": [[1.410785, 1.410812, 7.993655], [4.232285, 1.410688, 6.1e-05], [1.410715, 4.232312, 7.993655], [4.232215, 4.232188, 6.1e-05], [7.4e-05, 4.6e-05, 1.998429], [2.821426, 2.821546, 1.998429], [1.410785, 1.410812, 3.996919], [4.232285, 1.410688, 3.996797], [1.410715, 4.232312, 3.996919], [4.232215, 4.232188, 3.996797], [5.642926, -4.6e-05, 5.995287], [2.821574, 2.821454, 5.995287], [0.0, 0.0, 0.0], [2.8215, 2.8215, 0.0], [0.0, 0.0, 3.996858], [2.8215, 2.8215, 3.996858], [2.821514, -8e-06, 1.998429], [-1.4e-05, 2.821492, 1.998429], [2.821486, 8e-06, 5.995287], [1.4e-05, 2.821508, 5.995287]]}}, {"material": "La₀.₅Y₀.₅Al₀.₂₅In₀.₇₅O₃", "is_an_ordered_model_of_an_alloy": true, "strains_along_the_cell_vectors_in_the_plane_percent": [0.0, 0.0], "principal_strains_in_the_plane_percent": [0.0, 0.0], "strain_along_the_growth_percent": 1.32, "mean_bonds_A": {"In–O": 2.16, "Al–O": 1.966}, "mean_B_O_B_angles_degrees": {"in the plane": 144.1, "across the plane": 142.4}, "electronic_permittivity_r2scan": 4.27, "share_of_exact_exchange": 0.234, "orbitals_of_the_edges_r2scan": {"valence": {"O 2p": 0.923, "In 4d": 0.059, "Y 4d": 0.008}, "conduction": {"O 2s": 0.266, "O 2p": 0.142, "In 5s": 0.311, "Al 3s": 0.023, "La 5s": 0.011, "La 6s": 0.134, "La 4f": 0.006, "Y 4s": 0.006, "Y 5s": 0.098}}, "gap_eV": {"r²SCAN": 3.851, "HSE06": 4.703, "dielectric-dependent hybrid": 5.285, "that hybrid with spin–orbit coupling": 5.284}, "structure_before_relaxing_A": {"symbols": ["O", "O", "O", "O", "O", "O", "O", "O", "O", "O", "O", "O", "In", "In", "In", "Al", "La", "Y", "La", "Y"], "cell": [[5.643, 0.0, 0.0], [0.0, 5.643, 0.0], [0.0, 0.0, 7.981]], "positions": [[1.269675, 1.551825, -0.19951], [4.091175, 1.269675, 0.19951], [1.551825, 4.373325, -0.19951], [4.373325, 4.091175, 0.19951], [0.282171, 0.0, 1.99525], [2.539329, 2.8215, 1.99525], [1.269675, 1.551825, 4.19001], [4.091175, 1.269675, 3.79099], [1.551825, 4.373325, 4.19001], [4.373325, 4.091175, 3.79099], [-0.282171, 0.0, 5.98575], [3.103671, 2.8215, 5.98575], [0.0, 0.0, 0.0], [2.8215, 2.8215, 0.0], [0.0, 0.0, 3.9905], [2.8215, 2.8215, 3.9905], [2.8215, 0.0, 1.99525], [0.0, 2.8215, 1.99525], [2.8215, 0.0, 5.98575], [0.0, 2.8215, 5.98575]]}, "structure_after_relaxing_A": {"symbols": ["O", "O", "O", "O", "O", "O", "O", "O", "O", "O", "O", "O", "In", "In", "In", "Al", "La", "Y", "La", "Y"], "cell": [[5.643, 0.0, 0.0], [0.0, 5.643, 0.0], [-0.049868, 0.071726, 8.086378]], "positions": [[1.010681, 1.837949, 7.452855], [3.868419, 1.069551, 0.410238], [1.724712, 4.645175, 7.67614], [4.582451, 3.876777, 0.633522], [0.541406, 0.378202, 2.039395], [2.118515, 3.017608, 2.177828], [1.198309, 1.804662, 4.483644], [3.882166, 1.3087, 3.600726], [1.710966, 4.406027, 4.485652], [4.394822, 3.910064, 3.602734], [5.051726, -0.306476, 6.046983], [3.474617, 2.697119, 5.908549], [-0.0, 0.0, -0.0], [2.8215, 2.8215, -0.0], [-0.024934, 0.035863, 4.043189], [2.796566, 2.857363, 4.043189], [2.86349, -0.267205, 2.066074], [-0.096767, 2.578788, 2.160181], [2.729642, 0.338932, 6.020303], [0.046899, 3.135938, 5.926197]]}}], "superlattice": {"thicknesses_A": {"BaTiO₃": 22.0, "La₀.₅Y₀.₅Al₀.₂₅In₀.₇₅O₃": 26.3}, "atoms_held": [1, 3, 6, 8, 11, 14, 17, 20, 23, 26, 29, 31, 34, 36, 39, 42, 45, 48, 51, 53, 56, 59, 63, 66, 70, 73, 76, 79, 82, 85, 89, 92, 95, 98, 102, 105, 108, 111, 115, 118], "structure_before_relaxing_A": {"symbols": ["O", "O", "O", "O", "O", "O", "O", "O", "O", "O", "O", "O", "O", "O", "O", "O", "O", "O", "O", "O", "O", "O", "O", "O", "O", "O", "O", "O", "O", "O", "O", "O", "O", "Ti", "Ti", "Ti", "Ti", "Ti", "Ti", "Ti", "Ti", "Ti", "Ti", "Ti", "Ba", "Ba", "Ba", "Ba", "Ba", "Ba", "Ba", "Ba", "Ba", "Ba", "Ba", "O", "O", "O", "O", "O", "O", "O", "O", "O", "O", "O", "O", "O", "O", "O", "O", "O", "O", "O", "O", "O", "O", "O", "O", "O", "O", "O", "O", "O", "O", "O", "O", "O", "O", "O", "O", "O", "O", "O", "In", "In", "In", "In", "In", "In", "In", "In", "In", "In", "Al", "Al", "Al", "La", "La", "La", "Y", "Y", "Y", "La", "La", "La", "La", "Y", "Y", "Y"], "cell": [[5.643, 0.0, 0.0], [0.0, 5.643, 0.0], [-0.162071, 0.23311, 48.263448]], "positions": [[1.248714, 1.643921, 48.263386], [1.410785, 1.410812, 7.993655], [1.410785, 1.410812, 15.987371], [4.232285, 1.410688, 7.993777], [4.232285, 1.410688, 15.987493], [1.248644, 4.465422, 48.263386], [1.410715, 4.232312, 7.993655], [1.410715, 4.232312, 15.987371], [4.232215, 4.232188, 7.993777], [4.232215, 4.232188, 15.987493], [7.4e-05, 5.643046, 1.998429], [7.4e-05, 5.643046, 9.992145], [7.4e-05, 5.643046, 17.985861], [2.821426, 2.821546, 1.998429], [2.821426, 2.821546, 9.992145], [2.821426, 2.821546, 17.985861], [1.410785, 1.410812, 3.996919], [1.410785, 1.410812, 11.990635], [1.410785, 1.410812, 19.984351], [4.232285, 1.410688, 3.996797], [4.232285, 1.410688, 11.990513], [4.232285, 1.410688, 19.984229], [1.410715, 4.232312, 3.996919], [1.410715, 4.232312, 11.990635], [1.410715, 4.232312, 19.984351], [4.232215, 4.232188, 3.996797], [4.232215, 4.232188, 11.990513], [4.232215, 4.232188, 19.984229], [-7.4e-05, 5.642954, 5.995287], [-7.4e-05, 5.642954, 13.989003], [2.821574, 2.821454, 5.995287], [2.821574, 2.821454, 13.989003], [2.821574, 2.821454, 21.982719], [-0.0, -0.0, -0.0], [-0.0, 5.643, 7.993716], [-0.0, 5.643, 15.987432], [2.8215, 2.8215, 7.993716], [2.8215, 2.8215, 15.987432], [-0.0, 5.643, 3.996858], [-0.0, 5.643, 11.990574], [-0.0, 5.643, 19.98429], [2.8215, 2.8215, 3.996858], [2.8215, 2.8215, 11.990574], [2.8215, 2.8215, 19.98429], [2.821514, 5.642992, 1.998429], [2.821514, 5.642992, 9.992145], [2.821514, 5.642992, 17.985861], [-1.4e-05, 2.821492, 1.998429], [-1.4e-05, 2.821492, 9.992145], [-1.4e-05, 2.821492, 17.985861], [2.821486, 5.643008, 5.995287], [2.821486, 5.643008, 13.989003], [1.4e-05, 2.821508, 5.995287], [1.4e-05, 2.821508, 13.989003], [1.4e-05, 2.821508, 21.982719], [1.048082, 1.784154, 23.370791], [0.998214, 1.85588, 31.457169], [0.948346, 1.927606, 39.543547], [3.855952, 1.087482, 24.414552], [3.806084, 1.159208, 32.50093], [3.756216, 1.230934, 40.587308], [3.868419, 1.069551, 0.410238], [1.762113, 4.59138, 23.594076], [1.712245, 4.663106, 31.680454], [1.662377, 4.734832, 39.766832], [4.569984, 3.894708, 24.637836], [4.520116, 3.966434, 32.724214], [4.470248, 4.03816, 40.810592], [4.582451, 3.876777, 0.633522], [0.528939, 0.396133, 26.043709], [0.479071, 0.467859, 34.130087], [0.429203, 0.539585, 42.216465], [2.106048, 3.035539, 26.182142], [2.05618, 3.107265, 34.26852], [2.006312, 3.178991, 42.354898], [1.185842, 1.822593, 28.487958], [1.135974, 1.894319, 36.574336], [1.086106, 1.966045, 44.660714], [3.869699, 1.326631, 27.60504], [3.819831, 1.398357, 35.691418], [3.769963, 1.470083, 43.777796], [1.698499, 4.423958, 28.489966], [1.648631, 4.495684, 36.576344], [1.598763, 4.56741, 44.662722], [4.382355, 3.927995, 27.607048], [4.332487, 3.999721, 35.693426], [4.282619, 4.071447, 43.779804], [5.089127, 5.282729, 21.964919], [5.039259, 5.354455, 30.051297], [4.989391, 5.426181, 38.137675], [4.939523, 5.497907, 46.224053], [3.46215, 2.71505, 29.912863], [3.412282, 2.786776, 37.999241], [3.362414, 2.858502, 46.085619], [-0.012467, 5.660931, 24.004314], [-0.062335, 5.732657, 32.090692], [-0.112203, 5.804383, 40.17707], [2.809033, 2.839431, 24.004314], [2.759165, 2.911157, 32.090692], [2.709297, 2.982883, 40.17707], [2.8215, 2.8215, 0.0], [-0.037401, 5.696794, 28.047503], [-0.087269, 5.76852, 36.133881], [-0.137137, 5.840246, 44.220259], [2.784099, 2.875294, 28.047503], [2.734231, 2.94702, 36.133881], [2.684363, 3.018746, 44.220259], [2.851023, 5.393726, 26.070388], [2.801155, 5.465452, 34.156766], [2.751287, 5.537178, 42.243144], [5.533766, 2.596719, 26.164495], [5.483898, 2.668445, 34.250873], [5.43403, 2.740171, 42.337251], [2.767043, 0.285137, 21.938239], [2.717175, 0.356863, 30.024617], [2.667307, 0.428589, 38.110995], [2.617439, 0.500315, 46.197373], [0.034432, 3.153869, 29.930511], [-0.015436, 3.225595, 38.016889], [-0.065304, 3.297321, 46.103267]]}, "structure_after_relaxing_A": {"symbols": ["O", "O", "O", "O", "O", "O", "O", "O", "O", "O", "O", "O", "O", "O", "O", "O", "O", "O", "O", "O", "O", "O", "O", "O", "O", "O", "O", "O", "O", "O", "O", "O", "O", "Ti", "Ti", "Ti", "Ti", "Ti", "Ti", "Ti", "Ti", "Ti", "Ti", "Ti", "Ba", "Ba", "Ba", "Ba", "Ba", "Ba", "Ba", "Ba", "Ba", "Ba", "Ba", "O", "O", "O", "O", "O", "O", "O", "O", "O", "O", "O", "O", "O", "O", "O", "O", "O", "O", "O", "O", "O", "O", "O", "O", "O", "O", "O", "O", "O", "O", "O", "O", "O", "O", "O", "O", "O", "O", "O", "In", "In", "In", "In", "In", "In", "In", "In", "In", "In", "Al", "Al", "Al", "La", "La", "La", "Y", "Y", "Y", "La", "La", "La", "La", "Y", "Y", "Y"], "cell": [[5.643, 0.0, 0.0], [0.0, 5.643, 0.0], [-0.162071, 0.23311, 48.263448]], "positions": [[0.933084, 1.838521, 47.746787], [1.410785, 1.410812, 7.993655], [1.383696, 1.369589, 15.968627], [4.232285, 1.410688, 7.993777], [4.249765, 1.369514, 15.997758], [1.386327, 4.737815, 47.821441], [1.410715, 4.232312, 7.993655], [1.419507, 4.192179, 15.966439], [4.232215, 4.232188, 7.993777], [4.207175, 4.191111, 15.997418], [0.107539, 5.655863, 1.912979], [7.4e-05, 5.643046, 9.992145], [0.035708, 5.627644, 17.9742], [2.724856, 2.807332, 2.066934], [2.821426, 2.821546, 9.992145], [2.756247, 2.813318, 17.960092], [1.374201, 1.358925, 4.024455], [1.410785, 1.410812, 11.990635], [1.384498, 1.357191, 20.098366], [4.198402, 1.411889, 3.96663], [4.232285, 1.410688, 11.990513], [4.222089, 1.385436, 19.864039], [1.346704, 4.233341, 4.017614], [1.410715, 4.232312, 11.990635], [1.465253, 4.269192, 20.114398], [4.190765, 4.210749, 3.962346], [4.232215, 4.232188, 11.990513], [4.202179, 4.234597, 19.873854], [-0.019435, 5.634999, 5.98944], [-7.4e-05, 5.642954, 13.989003], [2.820181, 2.815488, 6.009107], [2.821574, 2.821454, 13.989003], [3.044431, 2.715287, 21.83788], [-0.076757, 0.013465, -0.068289], [0.0, 5.643, 7.993716], [-0.003923, 5.748929, 15.98059], [2.8215, 2.8215, 7.993716], [2.808811, 2.930873, 15.990834], [0.110032, 5.622315, 4.012554], [0.0, 5.643, 11.990574], [-0.06757, 5.762028, 19.970921], [2.918588, 2.7965, 3.971477], [2.8215, 2.8215, 11.990574], [2.847657, 2.972166, 19.989133], [2.84404, 5.596359, 2.014199], [2.821514, 5.642992, 9.992145], [2.795383, 5.698751, 17.952077], [0.021204, 2.785736, 1.996153], [-1.4e-05, 2.821492, 9.992145], [-0.002311, 2.870827, 17.963581], [2.843734, 5.632917, 6.006652], [2.821486, 5.643008, 13.989003], [0.015858, 2.812618, 6.005942], [1.4e-05, 2.821508, 13.989003], [0.02898, 2.909937, 21.981823], [1.327498, 1.532657, 23.605117], [0.998214, 1.85588, 31.457169], [0.949905, 1.930825, 39.530974], [4.076084, 1.15464, 24.504312], [3.806084, 1.159208, 32.50093], [3.733448, 1.231073, 40.56284], [4.046248, 1.091636, 0.007417], [1.909133, 4.581989, 23.680516], [1.712245, 4.663106, 31.680454], [1.650595, 4.739985, 39.771084], [4.648961, 3.862962, 24.626514], [4.520116, 3.966434, 32.724214], [4.459637, 4.054435, 40.829475], [4.58378, 4.023441, 0.005907], [0.583789, 0.328846, 26.121562], [0.479071, 0.467859, 34.130087], [0.417108, 0.590146, 42.209062], [2.137443, 3.026643, 26.240089], [2.05618, 3.107265, 34.26852], [1.989268, 3.20317, 42.360889], [1.195662, 1.814631, 28.504304], [1.135974, 1.894319, 36.574336], [1.044503, 2.022313, 44.700219], [3.894875, 1.312087, 27.631177], [3.819831, 1.398357, 35.691418], [3.729594, 1.494359, 43.779114], [1.723542, 4.409661, 28.533627], [1.648631, 4.495684, 36.576344], [1.571119, 4.613211, 44.642653], [4.400142, 3.908176, 27.614338], [4.332487, 3.999721, 35.693426], [4.258033, 4.125112, 43.803593], [5.264645, 5.619726, 21.888352], [5.037381, 5.33906, 30.068276], [4.989391, 5.426181, 38.137675], [5.026482, 5.642971, 46.221349], [3.476012, 2.706901, 29.927128], [3.412282, 2.786776, 37.999241], [3.286238, 2.924391, 46.022898], [0.082003, 5.579075, 24.062632], [-0.062335, 5.732657, 32.090692], [-0.119585, 5.822966, 40.176065], [2.839982, 2.79823, 24.157275], [2.759165, 2.911157, 32.090692], [2.702925, 2.992779, 40.175051], [2.840542, 2.854039, -0.138986], [-0.014815, 5.663663, 28.086647], [-0.087269, 5.76852, 36.133881], [-0.142272, 5.891556, 44.204941], [2.805776, 2.876779, 28.07954], [2.734231, 2.94702, 36.133881], [2.633504, 3.046636, 44.215232], [2.892867, 5.415395, 26.082393], [2.801155, 5.465452, 34.156766], [2.740483, 5.558336, 42.233493], [5.558335, 2.527981, 26.203877], [5.483898, 2.668445, 34.250873], [5.418297, 2.788571, 42.378715], [2.772996, 0.212827, 21.921388], [2.727372, 0.355858, 30.039855], [2.667307, 0.428589, 38.110995], [2.621288, 0.478716, 46.167947], [0.046132, 3.14396, 29.943311], [-0.015436, 3.225595, 38.016889], [-0.122707, 3.364584, 46.205188]]}}, "run_times": ["r²SCAN relaxation of a strained layer in the DFT code, 4 runs (20 atoms): 41 to 165 s each on 16 vCPUs (Intel Xeon).", "r²SCAN bands and permittivity of a strained layer in the DFT code, 2 runs (20 atoms): 61 to 144 s each on 16 vCPUs (AMD EPYC, Intel Xeon).", "r²SCAN, HSE06, dielectric-dependent hybrid and spin–orbit levels of a strained layer in the DFT code, 2 runs (20 atoms): 120 to 235 s each on 16 vCPUs (AMD EPYC, Intel Xeon).", "r²SCAN relaxation of the superlattice (120 atoms): 424 s on 16 vCPUs (Intel Xeon)."]}